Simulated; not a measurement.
{"formula": "V2C", "space_group": "Pnma", "property": "surface energy and work function", "of": {"face": "(1 0 0)", "termination": "V, with C at 0.75 Å beneath it as cut"}, "method": {"name": "r²SCAN on a slab", "program": "dft", "known_error": "In our r²SCAN tests, work functions were 0.2 eV too low on average and up to 0.7 (37 faces of 16 crystals), and five elements' mean surface energies within 21% of measurement; compounds' are untested."}, "notes": ["The surface stress is rough: in our test on one face of a metal, it went from 0.8 to 1.9 N/m with the mesh and the thickness.", "The cut breaks 62.2 V–V (2.84 to 2.91 Å) and 15.5 V–C (2.04 Å) bonds per nm², for the two new faces together.", "The slab is bare and stoichiometric. A learned potential (PET-OMat) chose its cut and starting positions, from which r²SCAN relaxed it. A reconstruction may have been missed, and no other thickness was tried."], "structure": {"cell": {"a": 10.042, "b": 2.852, "c": 4.513}, "sites": [["V", "4c", 0.0465, 0.25, 0.2481], ["V", "4c", 0.2013, 0.25, 0.7294], ["C", "4c", 0.3738, 0.25, 0.4892]], "relaxed_in": "r²SCAN", "starting_structure": "a calculated one from the Alexandria database", "slab": {"atoms": 24, "thickness_A": 20.1, "surface_cell": {"a": 2.85, "b": 4.51, "gamma": 90.0}}}, "values": {"surface_energy_J_per_m2": 3.62, "work_function_eV": 3.26, "tensile_surface_stress_averaged_over_directions_N_per_m": 1.9, "outer_atoms_move_out_from_slab_middle_A": {"V": -0.2}}, "ground_state": {"method": "r²SCAN", "program": "dft", "energy_above_hull_meV_per_atom": 0, "magnetic_order": "none"}, "notes_on_the_results": {"notes": ["Another cut of this face gives 3.66 J/m²."]}, "run_times": {"this_property": ["The learned potential PET-OMat, first guess at the structure, which DFT may not use (12 atoms): 11 s on 4 vCPUs (AMD EPYC).", "The learned potential PET-OMat, screening and relaxations of candidate slabs, 4 runs (at most 112 atoms): from 48 s (1 face) to 2.4 min (14 faces) on 16 vCPUs, summing to 6.0 min.", "r²SCAN relaxation in a fixed cell, 4 runs (cell with vacuum): from 43 s to 2.5 min (both of those: 24 atoms, 104 k-points, 5 steps) on 16 vCPUs (Intel Xeon), summing to 5.5 min.", "r²SCAN single point, 7 runs: from 30 s (12 atoms, 1,596 k-points) to 74 s (36 atoms, 114 k-points, cell with vacuum) on 16 vCPUs (Intel Xeon), summing to 5.8 min.", "Together these used 4.6 vCPU-hours.", "These runs were for 4 cuts of its faces together."]}}